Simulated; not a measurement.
{"formula": "Ba5In4", "space_group": "C2/m", "property": "electric field gradients and quadrupole couplings", "method": {"name": "r²SCAN", "program": "dft", "known_error": "In our tests on 74 crystals, 83 quadrupole couplings of various elements lay typically 10% from the measured ones, and within 25% four times in five, though small ones can be far off."}, "notes": ["The gradients are for atoms at rest. Vzz is the tensor's principal value of largest size. A coupling is the size of eQVzz/h, for the isotope's tabulated quadrupole moment Q (Stone, IAEA, INDC(NDS)-0833, 2021). A site's number counts its element's sites in the structure's order.", "Spin–orbit coupling is left out, which can move the gradients at and beside In. In our tests it moved some heavy elements' by next to nothing, and Bi's in Bi₂Se₃ by over half."], "caution": "Some of these results are doubtful; see the notes after them.", "structure": {"cell": {"a": 11.292, "b": 5.821, "c": 12.063, "beta": 109.46}, "sites": [["Ba", "2a", 0, 0, 0], ["Ba", "4i", 0.1046, 0, 0.398], ["Ba", "4i", 0.2666, 0, 0.8165], ["In", "4i", 0.4001, 0, 0.142], ["In", "4i", 0.4074, 0, 0.3823]], "relaxed_in": "r²SCAN", "starting_structure": "a calculated one from the Alexandria database"}, "values": {"sites": {"Ba1": {"Vzz_1e21_V_per_m2": 9.9, "asymmetry": 0.22, "isotope": "137Ba", "quadrupole_coupling_size_MHz": 56.5, "highest_NQR_line_MHz": 28.5}, "Ba2": {"Vzz_1e21_V_per_m2": -5.25, "asymmetry": 0.93, "isotope": "137Ba", "quadrupole_coupling_size_MHz": 29.9, "highest_NQR_line_MHz": 17.0}, "Ba3": {"Vzz_1e21_V_per_m2": 2.51, "asymmetry": 0.01, "isotope": "137Ba", "quadrupole_coupling_size_MHz": 14.3, "highest_NQR_line_MHz": 7.15}, "In1": {"Vzz_1e21_V_per_m2": 4.32, "asymmetry": 0.32, "Vzz_axis": "at 58° to its shortest bond (to In)", "isotope": "115In", "quadrupole_coupling_size_MHz": 80.7, "highest_NQR_line_MHz": 13.3}, "In2": {"Vzz_1e21_V_per_m2": 10.3, "asymmetry": 0.26, "Vzz_axis": "at 84° to its shortest bond (to In)", "isotope": "115In", "quadrupole_coupling_size_MHz": 192, "highest_NQR_line_MHz": 31.9}}}, "ground_state": {"method": "r²SCAN", "program": "dft", "energy_above_hull_meV_per_atom": 32, "magnetic_order": "none"}, "notes_on_the_results": {"notes": ["By Löwdin's projections, In1's p orbital along the axis of Vzz holds 0.72 electrons, and the two across it 0.77 each on average; In2's p orbital along the axis of Vzz holds 0.70 electrons, and the two across it 0.79 each on average. These counts move charge from anions to cations, so they compare only between sites with like neighbours, and to about 0.03 electron. In our tests an imbalance of under 0.2 electron followed the gradient poorly.", "At Ba1, Ba2 and Ba3, a coarser mesh of k-points may change the gradient by up to a quarter, or by 0.04 × 10²¹ V/m² where it is small.", "Where the asymmetry is near 1, Vzz's sign and axis say little."]}, "run_times": {"this_property": ["r²SCAN single point with electric field gradients, 2 runs (9 atoms): 22 s (540 k-points) and 38 s (1,152 k-points) on 16 vCPUs (AMD EPYC).", "r²SCAN single point (9 atoms, 288 k-points): 18 s on 16 vCPUs (AMD EPYC).", "Together these used 21 vCPU-minutes."]}}